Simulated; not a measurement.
{"formula": "Cu2MnTi3Se8", "space_group": "R-3m", "property": "magnetic ground state among collinear orders", "method": {"name": "r²SCAN", "program": "dft", "known_error": "On metals of V to Ni other than oxides and halides in our tests, it told rightly whether a magnet has a net moment or is an antiferromagnet in 82 of 96, made strong magnets' net moments 14% too large on average, and gave moments to 13 of 22 that have no magnetic order. Its competing phases and elements may have used any of our builds. Put on one zero, their energies agreed within 0.13 meV per atom in nine of ten, but about one magnetic run in fifty ended in another state."}, "notes": ["The moments are spins alone, and a site's is that within a sphere whose radius is about 0.4 of its atom's shortest bond.", "A label such as Se2 counts that element's sites, in the structure's order.", "The polarisation is averaged over about 0.1 eV.", "Moments that are too large can reverse the polarisation's sign, as they do in iron.", "In our tests r²SCAN made most magnetic metals' net moments too large, a few by over half. A weak moment can be several times too large, and even a large one may not be real.", "Without a U, r²SCAN can turn an insulating sulfide or selenide with moments into a metal, as r²SCAN did GaV₄S₈ in our tests, though most such metals had no gap in HSE06 either."], "caution": "Some of these results are doubtful; see the notes after them.", "values": {"magnetic_order": "ferromagnetic", "kind_of_order_is_decided_in_this_method": true, "net_moment_μB_per_formula_unit": 4.97, "magnetisation_T": 0.2, "site_moments_μB": {"Cu": -0.05, "Mn": 4.05, "Ti": 0.3, "Se2": -0.04}, "spin_polarisation_at_fermi_level_percent": 86, "list_of_orders": [{"order": "parallel spins", "energy_meV_per_magnetic_atom": 0}, {"order": "spins opposed in 1/3 of the Mn–Mn pairs at 7.38 Å and 1/6 at 7.52 Å", "energy_meV_per_magnetic_atom": 34}, {"order": "spins opposed in 2/3 of the Mn–Mn pairs at 7.38 Å and 1/3 at 7.52 Å", "energy_meV_per_magnetic_atom": 71}, {"order": "spins opposed in 2/3 of the Mn–Mn pairs at 7.38 Å and 2/3 at 7.52 Å", "energy_meV_per_magnetic_atom": 89}]}, "structure": {"cell": {"a": 7.384, "c": 18.583}, "sites": [["Cu", "6c", 0, 0, 0.3753], ["Mn", "3a", 0, 0, 0], ["Ti", "9d", 0.5, 0, 0.5], ["Se", "6c", 0, 0, 0.2462], ["Se", "18h", 0.1599, 0.8401, 0.0867]], "relaxed_in": "r²SCAN", "starting_structure": "a calculated one, made by putting other elements into a structure from the Materials Project or the Crystallography Open Database and relaxing it with the learned potential PET-OMat"}, "ground_state": {"method": "r²SCAN", "program": "dft", "energy_above_hull_meV_per_atom": 10}, "notes_on_the_results": {"notes": ["By their coarse meshes of k-points, the list's energies can be several meV off.", "This is the lowest state found from eight collinear starts. The list's distances and energies, per Mn, are from rougher runs with fewer k-points, on the structure relaxed from parallel spins. With the two compared states relaxed and with the full k-points, the best other state of short period (spins opposed in 2/3 of the pairs at 7.38 Å and 1/3 at 7.52 Å) lies 66 meV per Mn higher. An order that turns over less often, as with two layers up and two down, or unevenly, as with one spin in four, lies closer to parallel spins, at +33 meV per Mn with the full k-points, but isn't counted as the best other state. The list leaves out further states, from +95 up."]}}